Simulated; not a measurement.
{"formula": "Ca2CrWO6", "space_group": "P-1", "property": "magnetic ordering temperature, exchange couplings and magnons", "method": {"name": "r²SCAN+U (U = 1 eV on Cr and 3 eV on W) fit to collinear orders' energies, with a classical Monte Carlo", "program": "The DFT code and UppASD 6.0.2", "known_error": "On oxides and fluorides with a U it was mostly too low, and came within a quarter of the measured ordering temperature for 7 of 9 in our first test but only 1 of 11 in a second, where it gave 0.1 to 2 times the measured one, and it was far too high for a ferromagnetic iodide."}, "notes": ["The couplings are from the energies of collinear orders, with the relaxed crystal held. 28 runs were made, in cells of up to 20 atoms. The k-meshes have 90 to 210 points.", "The magnons are from linear spin-wave theory without anisotropy.", "The Curie–Weiss temperature is much rougher than an ordering temperature, and can have the wrong sign where couplings compete.", "A coupling's neighbours are the number of such pairs that an atom of its first site has, on average.", "With a U the couplings and magnons may still be too strong. Classical spins order too low, which can hide that in the temperature.", "The values leave out spin–orbit coupling.", "The remaining notes are on the crystal's structure and ground state.", "The gap in r²SCAN+U may be too narrow, but a U on Mo or W can also open a gap in a crystal that is really a metal.", "The magnetic orders were compared without spin–orbit coupling, which is strong on W, and can change which is lowest.", "r²SCAN+U can choose the wrong magnetic order, or give one to a crystal that really has none."], "caution": "Some of these results are doubtful; see the notes after them.", "structure": {"cell": {"a": 5.406, "b": 5.42, "c": 5.432, "alpha": 119.19, "beta": 119.31, "gamma": 90.79}, "sites": [["Ca", "2i", 0.2609, 0.7632, 0.5059], ["Cr", "1a", 0, 0, 0], ["W", "1e", 0.5, 0.5, 0], ["O", "2i", 0.158, 0.6608, 0.9164], ["O", "2i", 0.297, 0.202, 0.4967], ["O", "2i", 0.3068, 0.2035, 0.0013]], "relaxed_in": "r²SCAN+U (U = 1 eV on Cr and 3 eV on W)", "starting_structure": "a calculated one from the Materials Project"}, "values": {"neel_temperature_K": 97, "mean_field_temperature_K": 139, "curie_weiss_temperature_K": -98, "model_keeps_the_order": true, "magnon_bandwidth_meV": 56, "fastest_magnon_speed_km_per_s": 11, "slowest_magnon_speed_km_per_s": 6.8, "mean_spins_with_what_they_induce_μB": {"Cr": 3.0, "W": 1.0}, "chief_couplings": [{"pair": "Cr–W", "distance_Å": 3.8, "neighbours": 2, "spins": "parallel", "J_meV": 1.65}, {"pair": "Cr–W", "distance_Å": 3.85, "neighbours": 2, "spins": "opposed", "J_meV": -7.73}, {"pair": "Cr–W", "distance_Å": 3.9, "neighbours": 2, "spins": "opposed", "J_meV": -7.71}, {"pair": "Cr–Cr", "distance_Å": 5.41, "neighbours": 2, "spins": "opposed", "J_meV": -2.04}, {"pair": "Cr–Cr", "distance_Å": 5.43, "neighbours": 2, "spins": "opposed", "J_meV": -2.39}, {"pair": "W–W", "distance_Å": 5.48, "neighbours": 2, "spins": "parallel", "J_meV": -1.92}, {"pair": "W–W", "distance_Å": 5.49, "neighbours": 2, "spins": "parallel", "J_meV": -1.55}]}, "ground_state": {"method": "r²SCAN+U", "program": "dft", "energy_above_hull_meV_per_atom": 42, "magnetic_order": "antiferromagnetic"}, "notes_on_the_results": {"notes": ["They are fitted to E = −Σ J e·e over pairs of unit vectors, so a positive J favours parallel spins. There are 16 couplings, out to 6.7 Å, which take in those of longer bonds. Of the couplings, 9 are too small to tell from none, and taken as none. The fit has no separate term for 2 bonds within that reach, the shortest at 6.66 Å, so their couplings are either missing or taken in by others. The fit misses the energies by 1.1 meV per spin, where those energies span 37 meV per spin. With only 7 of the couplings it misses by 1.7, so the others may be standing in for something else, and the results are rough.", "All of one atom's couplings add up to: Cr +43.0, W +27.2 meV. In such a sum each counts as positive where it favours this order. In the model, parallel spins lie 35 meV per spin above this order, with the structure held.", "In the model this order is stable against every small turn, so no spiral, canting or other order lies lower.", "With the same couplings, quantum spins that all had one S would have mean-field and Curie–Weiss temperatures (S + 1)/S times as large as these classical ones. But the model's moments differ in size, and if the real spins do too, no such factor holds.", "The remaining notes are on the crystal's structure and ground state.", "The crystal's relaxation moved far from the starting structure.", "The crystal's relaxation began in space group P1 with 10 atoms in the primitive cell, and ended within 0.03 Å of the higher symmetry of space group P-1.", "Another structure of this formula, one from the Materials Project in space group P2_1/c, lies 18 meV per atom below the crystal.", "The lowest calculated mixture of competing phases rests on the fitted energy of W, with which that metal's compounds are usually off by 0.1 eV for each of its atoms, and seldom by over 0.3. Alloys and other metal-rich compounds of W are left out in r²SCAN+U, and one of them might lower the mixture."]}, "run_times": {"this_property": ["r²SCAN+U single point, 28 runs (spin-polarised): from 15 s (20 atoms, 90 k-points) to 42 s (20 atoms, 96 k-points) on 16 vCPUs, summing to 10 min.", "UppASD, classical Heisenberg Monte Carlo temperature scan with the model's ground state and spin waves (4 spins and 20 couplings per cell, supercells of some thousands of spins): 19 s on 16 vCPUs (AMD EPYC).", "Together these used 2.8 vCPU-hours."]}}